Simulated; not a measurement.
{"formula": "Ga2S3", "space_group": "Cc", "property": "the optical frequencies, with the atoms that move in each", "method": {"name": "lattice dynamics at Γ, starting from the crystal as relaxed in HSE06+D3", "program": "our DFT code", "run_in": "HSE06+D3", "as_run": ["Our DFT code calculated the vibrations at Γ by perturbation theory in HSE06+D3, for the relaxed crystal. The force constants come from a coarser k-mesh than usual, and are corrected by the change that r²SCAN shows between the two."], "in_general": "The harmonic frequencies at the zone centre of the primitive cell are calculated in the ground state's own method and magnetic order, for a metal or an insulator. They leave out the longitudinal shift, anharmonicity and the rest of the zone, so they can't show that a crystal is stable. Against 15 or more crystals' measurements, r²SCAN's and HSE06's highest frequency was typically 2 or 3% off, more if soft. Our DFT code gives the force constants, or VASP the forces on displaced atoms, from which our own scripts take them. The scripts impose the crystal's symmetry and the acoustic sum rule, and find the modes."}, "notes": ["Our DFT code calculated the vibrations at Γ by perturbation theory in HSE06+D3, for the relaxed crystal. The force constants come from a coarser k-mesh than usual, and are corrected by the change that r²SCAN shows between the two."], "structure": {"cell": {"a": 11.003, "b": 6.342, "c": 6.98, "beta": 121.15}, "sites": [["Ga", "4a", 0, 0.069, 0], ["Ga", "4a", 0.1583, 0.4025, 0.4914], ["S", "4a", 0.024, 0.4183, 0.107], ["S", "4a", 0.2075, 0.0832, 0.6322], ["S", "4a", 0.362, 0.4036, 0.114]], "relaxed_in": "HSE06+D3", "starting_structure": "a measured one from the Crystallography Open Database"}, "values": {"lowest_optical_vibration_at_Γ_in_cm⁻¹": 73, "highest_vibration_at_Γ_without_the_longitudinal_shift_in_cm⁻¹": 417}, "notes_on_the_results": {"notes": ["Optical vibrations at Γ in cm⁻¹, each with the element that has the largest share of its kinetic energy: 73 (59% Ga), 83 (64% Ga), 88 (70% S), 101 (73% Ga), 118 (76% Ga), 119 (61% S), 144 (59% Ga), 150 (66% Ga), 153 (54% Ga), 161 (65% Ga), 181 (55% S), 247 (87% S), 281 (53% Ga), 293 (56% S), 301 (56% S), 317 (71% S), 333 (80% S), 342 (84% S), 344 (78% S), 346 (80% S), 361 (94% S), 362 (88% S), 365 (95% S), 401 (70% S), 401 (66% S), 417 (78% S), 417 (78% S). In a polar crystal these are the transverse frequencies.", "Each element's frequency in cm⁻¹, if one of its atoms moved in every primitive cell, all in step, with the other atoms held, as a root mean square over sites and directions: Ga 217 and S 295. The root mean square of all the frequencies at Γ, with the three acoustic ones as zero, is 266 cm⁻¹."]}, "run_times": {"this_calculation": ["Our DFT code, HSE06+D3 DFPT Γ-point phonons with their ground state (10 atoms, 3×3×3 k-mesh): 2.6 min on 16 vCPUs (AMD EPYC).", "Our DFT code, r²SCAN DFPT Γ-point phonons with their ground state, 2 runs (10 atoms): 11 s (3×3×3 k-mesh) and 30 s (72 k-points) on 16 vCPUs.", "Together these used 53 vCPU-minutes."]}}